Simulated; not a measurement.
{"formula": "C16H12O10", "space_group": "P-1", "property": "refractive index and optical absorption", "method": {"name": "r²SCAN+rVV10 by independent particles, moved to HSE06's gap, without excitons, local fields, phonons or spin–orbit coupling", "program": "dft", "known_error": "In our tests on three crystals of molecules or rare-gas atoms the refractive index was 6 to 9% too high, partly because their relaxed cells are denser than the measured ones."}, "notes": ["Local fields, which are strong in a molecule or a molecular ion, would lower the index most along its bonds, and can halve the birefringence, though they hardly changed a carbonate's.", "The onsets rest on HSE06's gap, which is too narrow in such crystals, and leave out excitons, which lower a real edge and so take back much of that error, or reverse it. In our two tests, that gap lay 0.3 and 0.4 eV above the measured edge of absorption.", "Coordinates of k are in the reciprocal axes of the conventional cell.", "The remaining notes are on the crystal's structure and ground state.", "In a crystal of molecules, the gap in r²SCAN+rVV10 was typically 35 to 45% narrower than by G₀W₀ in our tests."], "structure": {"cell": {"a": 7.363, "b": 8.537, "c": 12.769, "alpha": 73.22, "beta": 72.68, "gamma": 71.48}, "sites": [["C", "2i", 0.0214, 0.2499, 0.4559], ["C", "2i", 0.1019, 0.1159, 0.6407], ["C", "2i", 0.1335, 0.1078, 0.5293], ["C", "2i", 0.21, 0.9886, 0.7108], ["C", "2i", 0.2048, 0.7194, 0.9165], ["C", "2i", 0.2167, 0.8828, 0.9058], ["C", "2i", 0.2449, 0.4196, 0.0217], ["C", "2i", 0.2443, 0.5973, 0.0121], ["C", "2i", 0.2604, 0.9272, 0.9903], ["C", "2i", 0.2703, 0.972, 0.4876], ["C", "2i", 0.2893, 0.6396, 0.097], ["C", "2i", 0.2964, 0.8048, 0.086], ["C", "2i", 0.3518, 0.8548, 0.67], ["C", "2i", 0.3478, 0.8489, 0.1756], ["C", "2i", 0.3782, 0.8461, 0.5586], ["C", "2i", 0.471, 0.2948, 0.4864], ["H", "2i", 0.0017, 0.7761, 0.3281], ["H", "2i", 0.0064, 0.6497, 0.693], ["H", "2i", 0.1665, 0.6853, 0.8519], ["H", "2i", 0.1708, 0.4347, 0.8116], ["H", "2i", 0.2339, 0.4302, 0.6827], ["H", "2i", 0.2651, 0.0566, 0.9803], ["H", "2i", 0.2945, 0.9678, 0.4005], ["H", "2i", 0.2928, 0.2, 0.1223], ["H", "2i", 0.2671, 0.4898, 0.4501], ["H", "2i", 0.3188, 0.5448, 0.171], ["H", "2i", 0.4443, 0.7596, 0.7219], ["H", "2i", 0.4342, 0.7429, 0.3145], ["O", "2i", 0.0709, 0.2417, 0.3501], ["O", "2i", 0.1066, 0.634, 0.5071], ["O", "2i", 0.1269, 0.4742, 0.7413], ["O", "2i", 0.1751, 0.0133, 0.817], ["O", "2i", 0.2166, 0.3685, 0.9491], ["O", "2i", 0.2826, 0.3205, 0.1173], ["O", "2i", 0.3471, 0.9917, 0.1776], ["O", "2i", 0.3652, 0.397, 0.4156], ["O", "2i", 0.3956, 0.7157, 0.2551], ["O", "2i", 0.4449, 0.3136, 0.5824]], "relaxed_in": "r²SCAN+rVV10", "starting_structure": "a measured one from the Crystallography Open Database"}, "values": {"refractive_index_at_long_wavelengths": 1.79, "electronic_permittivity": 3.19, "refractive_index_at_589_nm": 1.85, "refractive_index_at_589_nm_by_polarisation": {"at 25° from a": 1.58, "at 24° from b": 1.93, "at 13° from c": 2.0}, "birefringence_at_long_wavelengths": 0.368, "birefringence_at_589_nm": 0.414, "abbe_number": 17, "onset_of_direct_absorption_at_1_per_μm_eV": 3.68, "onset_above_band_gap_eV": 0.03, "onset_of_direct_absorption_at_10_per_μm_eV": 3.87, "direct_absorption_at_589_nm_per_μm": 0, "efficiency_of_an_ideal_solar_cell_0.5_μm_thick_by_direct_absorption_percent": 0.6}, "ground_state": {"method": "r²SCAN+rVV10", "program": "dft", "energy_above_hull_meV_per_atom": 159, "magnetic_order": "none"}, "notes_on_the_results": {"notes": ["Every transition is moved up by 0.78 eV, which makes the least direct gap 3.68 eV, as in HSE06. The band gap in HSE06 is 3.66 eV, and without phonons nothing is absorbed between the two.", "The transition across r²SCAN+rVV10's least direct gap, at a point near k = (0.39, 0.27, −0.12), is weak: its Kane energy 2|p|²/m is 0.15 eV, as a mean over polarisations. The first transition at that point whose mean Kane energy is 1 eV or more lies 0.88 eV higher.", "Some polarisation reaches 1 per μm at 3.68 eV, and at 3.93 eV all of them do, a spread of 0.24 eV. The first polarisation lies at 38° from a and the last at 45° from c, 81° apart.", "Up to 11 eV, the mean ε₂, smoothed by 0.1 eV, has 5 peaks, of which the lowest in energy and the most prominent are 1.8 at 4.2 eV, 3.6 at 5.5 eV, 3.5 at 6.2 eV and 1.2 at 10.0 eV.", "The remaining notes are on the crystal's structure and ground state.", "Its volume ends 6% smaller than in the measured structure from which it began. The calculation leaves out thermal and zero-point expansion."]}, "run_times": {"this_property": ["HSE06 single point with band energies (76 atoms, 12 k-points, bands at 8 k-points): 58 s on 32 vCPUs (Intel Xeon).", "r²SCAN+rVV10 single point with independent-particle optics (76 atoms, 24 k-points, 313 bands, k·p interpolation between the k-points): 2.1 min on 16 vCPUs (Intel Xeon).", "r²SCAN+rVV10 single point with independent-particle optics (76 atoms, 24 k-points, 1 k-point for the optics, 104 empty bands): 55 s on 16 vCPUs (Intel Xeon).", "Together these used 79 vCPU-minutes."]}}